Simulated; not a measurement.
{"property": "hyperfine couplings of a paramagnetic defect, as ESR and ENDOR would see them", "host": "β-Ga₂O₃", "formula": "Ga2O3", "defect": "S on a site of O", "symbol": "S_O", "charge": 3, "spin_S": "1/2", "lies_on": "site 1 of O's 3 kinds (3 Ga at a mean 1.91 Å in the crystal)", "method": "Every coupling is calculated by DFT, and not measured, in the plane-wave PAW program VASP 6.6.1 (a patched build), with the tensors as in Szász, Hornos, Marsman and Gali (Phys. Rev. B 88, 075202). Each is under its method's name: the screened hybrid HSE06; DD-PBE0, an unscreened hybrid with a share of 1/ε∞ = 0.265 of exact exchange (with ε∞ from r²SCAN in our DFT code); the meta-GGA r²SCAN; or the GGA PBEsol. With less exact exchange a trapped carrier tends to spread further. The cell has 170 sites, on r²SCAN's lattice from our DFT code, with the Γ point alone, a cutoff of 405 eV and the PAW files Ga_d_GW, O and S_GW. The starting structure and the spin came from an earlier search over sites, shapes and spins, in r²SCAN and HSE06 in our DFT code. HSE06 relaxed it at that spin, aiming at forces under 0.05 eV/Å. Each method was then made self-consistent at that one structure and spin, from HSE06's orbitals. The contact term includes VASP's perturbative term for the core's polarisation at O, which VASP finds with a GGA's potential in every method. It leaves out the frozen core's polarisation at Ga and S. The calculation is scalar-relativistic, with no spin–orbit coupling, and so has no g shift and no orbital term. It has no vibrations either. Nuclear spins, moments and abundances are from EasySpin's table, after Stone (IAEA INDC(NDS)-0658 and 0650).", "lab_check": "For nuclei other than transition-metal guests' own, the method passed its check against 73 measured couplings of 45 centres: HSE06's median error in a coupling's size was 7%, with 65 within 30%. DD-PBE0's was 7%, r²SCAN's 10% and PBEsol's 19%. HSE06's median error in 16 measured quadrupole couplings' sizes was 8%, and 58 of 71 centres had the point group of their source's model. Signs weren't checked, and many of the measured values were read from abstracts or from others' tables. Another 8 measured centres have no finished calculation.", "known_error": "In tests in HSE06 on a few centres, the largest coupling of the atom with the most spin changed by up to 7% in a cell twice as large (5 centres, in SiC, AlN, Si₃N₄ and HfO₂), by up to 3% with a higher cutoff and finer grids (9 centres), and by under 1% when relaxed further (10). In the first two of those tests, weaker couplings changed by up to 11% and 6%. All of those were at the Γ point. For five more centres in smaller cells of InGaZnO₄, In₂O₃ and ZnO, three of them at a mean-value point, the higher cutoff and finer grids changed none by over 4%. In narrower gaps the spin reaches further, and the errors are larger: for Se⁺ in Si, in PBEsol, 512 sites on a mesh changed the nearest Si's coupling by about 20%, and a weaker one by over a factor of two. Each PAW file was tested on a few small radicals or free ions, against all-electron X2C in PySCF in the same functional, with the coupling's operator by our own code. Each isotope below has VASP's error in a for the worst test with s-like spin, and for the worst with pure p or d spin, whose a comes from polarisation alone, where there was such a test. Those errors are percentages of the all-electron HSE06 value, and a positive one lies on the side away from zero. With p or d spin, much of r²SCAN's and PBEsol's difference from HSE06 in a is this error in the core's treatment, so b and the atoms' spins compare the functionals more fairly. The field gradients weren't tested in that way. Quadrupole couplings of B, Zn, Ga, Ge and In may be somewhat off. Searching 61 defects again, with three times the random moves, found a lower state at 7 of their 183 stable charges (4%).", "definitions": "Couplings are for H = S·A·I, with the state's whole spin S, and include the sign of the isotope's magnetic moment. The isotropic part a is the contact term. The axial part b is half of the dipolar principal value of largest size, so an axial tensor has a + 2b along its axis and a − b across it. At g = 2, 28.0 MHz splits a line by 1 mT. Vzz is the electric field gradient's principal value of largest size, and η is |Vxx − Vyy|/|Vzz|. In the methods other than HSE06, b and Vzz are from the principal values whose axes lie nearest to HSE06's. An atom's spin is the net spin, in electrons, of all the space that is nearer to it than to any other atom, so a vacancy's is shared among its neighbours. The parts by angular momentum are those within its PAW sphere, which misses much of a diffuse orbital and can take in some of a neighbour's. Places are in Å from the defect's middle. They and the axes are in the Cartesian frame of the primitive cell below. A small v is a vacancy.", "notes": ["In the search this charge was never the lowest, at any Fermi level in the gap, so it would be seen only out of equilibrium, as after light or irradiation."], "structure_in_HSE06": {"in_words": "One S lies 0.83 Å from a 3-fold site of O, with 1 O at 1.58 Å and 2 Ga at 2.36 to 2.51 Å. Of the host's other atoms, these have drawn apart: O–Ga from 1.94 to 2.90 Å.", "atoms_as_element_x_y_z_spin": ["S 0.00 0.00 0.00 0.59", "O -1.34 0.76 0.36 0.17", "Ga 1.27 -0.32 1.96 0.00", "Ga 1.05 1.35 -1.85 0.01", "O -1.79 -1.85 0.82 0.07"]}, "spin_on_all_atoms_by_element": {"HSE06": {"Ga": 0.01, "O": 0.4, "S": 0.59}, "DD-PBE0": {"Ga": 0.01, "O": 0.39, "S": 0.6}, "r²SCAN": {"Ga": 0.01, "O": 0.44, "S": 0.55}, "PBEsol": {"Ga": 0.02, "O": 0.47, "S": 0.5}}, "isotopes": {"³³S": {"I": "3/2", "γ/2π_MHz/T": 3.272, "Q_barn": -0.0678, "natural_abundance_percent": 0.76, "tests_on_radicals": {"with s-like spin": {"all_electron_a_in_HSE06_MHz": 230, "VASP's_error_percent": {"HSE06": 1, "r²SCAN": -3, "PBEsol": 3}}, "with pure p spin": {"all_electron_a_in_HSE06_MHz": 34.3, "VASP's_error_percent": {"HSE06": -1, "r²SCAN": -18, "PBEsol": 18}}, "VASP's_error_in_b_in_HSE06_percent": 0}}, "¹⁷O": {"I": "5/2", "γ/2π_MHz/T": -5.774, "Q_barn": -0.0256, "natural_abundance_percent": 0.038, "tests_on_radicals": {"with s-like spin": {"all_electron_a_in_HSE06_MHz": -275, "VASP's_error_percent": {"HSE06": 3, "r²SCAN": 15, "PBEsol": 6}}, "with pure p spin": {"all_electron_a_in_HSE06_MHz": -58.8, "VASP's_error_percent": {"HSE06": 5, "r²SCAN": 69, "PBEsol": 19}}, "VASP's_error_in_b_in_HSE06_percent": 2}}, "⁶⁹Ga": {"I": "3/2", "γ/2π_MHz/T": 10.248, "Q_barn": 0.171, "natural_abundance_percent": 60.108, "tests_on_radicals": {"with s-like spin": {"all_electron_a_in_HSE06_MHz": 1783, "VASP's_error_percent": {"HSE06": -1, "r²SCAN": -3, "PBEsol": 0}}, "with pure p spin": {"all_electron_a_in_HSE06_MHz": -310, "VASP's_error_percent": {"HSE06": 22, "r²SCAN": 31, "PBEsol": 5}}, "VASP's_error_in_b_in_HSE06_percent": -2}}}, "about_the_shells": "No symmetry was imposed on the runs. The approximate point group has those of the crystal's operations that keep the nearby atoms within 0.07 Å (0.2 Å in a flexible network, if its bonds match), and the main spins and their couplings within 15%, in HSE06 or on a mesh if one was run. Spins and tensors are averaged over it, since the supercell and its k-point often have less symmetry than the defect. Where they split like nuclei by more than that, the group found is too low. A shell is the nuclei of one element that lie about as far from the defect's middle and whose principal values match within about 5% of the largest, by symmetry or by chance. Its values are their mean, and its place, neighbours and axis are those of one of them. Only the defect's own atoms, those with the most spin and the most strongly coupled are given, and none that lies nearly as close to the defect's image in the next cell. The values are for one frozen structure, whose spin can be gathered on fewer atoms than ESR finds. A real centre that hops or tunnels between like distortions shows their average, and one on another of the host's sites may differ.", "approximate_point_group": "C1", "shells": [{"nucleus": "³³S", "count": 1, "role": "the defect's own and the one with the most spin in HSE06", "place_Å": "0.00 0.00 0.00", "neighbours": "1 O at 1.58 Å and 2 Ga at 2.36 to 2.51 Å", "spin_on_each_atom": {"HSE06": 0.591, "DD-PBE0": 0.597, "r²SCAN": 0.55, "PBEsol": 0.504}, "spin_in_its_sphere_in_HSE06": {"s": 0.015, "p": 0.389, "d": 0.006}, "isotropic_a_MHz": {"HSE06": 29.6, "DD-PBE0": 28.9, "r²SCAN": 60.1, "PBEsol": 21.2}, "axial_b_MHz": {"HSE06": 67.4, "DD-PBE0": 68.0, "r²SCAN": 62.6, "PBEsol": 56.9}, "principal_values_in_HSE06_MHz": [164, -39.5, -36.0], "axis_of_b_in_HSE06": "0.48 0.87 0.10", "quadrupole_coupling_eQVzz/h_MHz": {"HSE06": 43.3, "DD-PBE0": 43.6, "r²SCAN": 40.6, "PBEsol": 38.1}, "η_in_HSE06": 0.68}, {"nucleus": "¹⁷O", "count": 1, "place_Å": "-1.34 0.76 0.36", "from_the_nearest_atom_with_the_most_spin_Å": 1.58, "neighbours": "1 S at 1.58 Å and 1 Ga at 2.02 Å", "spin_on_each_atom": {"HSE06": 0.171, "DD-PBE0": 0.171, "r²SCAN": 0.166, "PBEsol": 0.162}, "spin_in_its_sphere_in_HSE06": {"s": 0.003, "p": 0.146}, "isotropic_a_MHz": {"HSE06": -19.2, "DD-PBE0": -19.7, "r²SCAN": -24.9, "PBEsol": -8.66}, "core's_part_of_a_in_HSE06_MHz": 25.9, "axial_b_MHz": {"HSE06": -31.0, "DD-PBE0": -31.2, "r²SCAN": -28.9, "PBEsol": -27.6}, "principal_values_in_HSE06_MHz": [-81.2, 12.4, 11.3], "axis_of_b_in_HSE06": "0.49 0.85 0.17", "quadrupole_coupling_eQVzz/h_MHz": {"HSE06": -9.28, "DD-PBE0": -9.31, "r²SCAN": -9.28, "PBEsol": -8.59}, "η_in_HSE06": 0.04}, {"nucleus": "⁶⁹Ga", "count": 1, "place_Å": "1.05 1.35 -1.85", "from_the_nearest_atom_with_the_most_spin_Å": 2.51, "neighbours": "5 O at 1.89 to 2.03 Å and 1 S at 2.51 Å", "spin_on_each_atom": {"HSE06": 0.011, "DD-PBE0": 0.012, "r²SCAN": 0.01, "PBEsol": 0.012}, "spin_in_its_sphere_in_HSE06": {"s": -0.002, "p": 0.001, "d": 0.006}, "isotropic_a_MHz": {"HSE06": -44.6, "DD-PBE0": -45.2, "r²SCAN": -45.7, "PBEsol": -21.1}, "axial_b_MHz": {"HSE06": 4.39, "DD-PBE0": 4.45, "r²SCAN": 3.91, "PBEsol": 4.0}, "principal_values_in_HSE06_MHz": [-49.5, -48.6, -35.9], "axis_of_b_in_HSE06": "0.29 0.76 -0.58", "quadrupole_coupling_eQVzz/h_MHz": {"HSE06": -10.7, "DD-PBE0": -10.8, "r²SCAN": -10.0, "PBEsol": -9.72}, "η_in_HSE06": 0.94}, {"nucleus": "¹⁷O", "count": 1, "place_Å": "-1.79 -1.85 0.82", "from_the_nearest_atom_with_the_most_spin_Å": 2.7, "neighbours": "3 Ga at 1.86 to 1.98 Å", "spin_on_each_atom": {"HSE06": 0.071, "DD-PBE0": 0.069, "r²SCAN": 0.087, "PBEsol": 0.096}, "spin_in_its_sphere_in_HSE06": {"s": 0.003, "p": 0.06}, "isotropic_a_MHz": {"HSE06": -17.0, "DD-PBE0": -17.0, "r²SCAN": -21.9, "PBEsol": -14.3}, "core's_part_of_a_in_HSE06_MHz": 9.89, "axial_b_MHz": {"HSE06": -12.0, "DD-PBE0": -11.7, "r²SCAN": -14.4, "PBEsol": -14.8}, "principal_values_in_HSE06_MHz": [-41.0, -5.05, -4.94], "axis_of_b_in_HSE06": "0.93 0.15 -0.34", "quadrupole_coupling_eQVzz/h_MHz": {"HSE06": 4.16, "DD-PBE0": 4.19, "r²SCAN": 3.75, "PBEsol": 3.67}, "η_in_HSE06": 0.84}, {"nucleus": "¹⁷O", "count": 1, "place_Å": "0.63 2.70 -0.49", "from_the_nearest_atom_with_the_most_spin_Å": 2.82, "neighbours": "3 Ga at 1.85 to 1.97 Å", "spin_on_each_atom": {"HSE06": 0.057, "DD-PBE0": 0.056, "r²SCAN": 0.062, "PBEsol": 0.062}, "spin_in_its_sphere_in_HSE06": {"s": 0.002, "p": 0.048}, "isotropic_a_MHz": {"HSE06": -13.5, "DD-PBE0": -13.7, "r²SCAN": -15.3, "PBEsol": -9.29}, "core's_part_of_a_in_HSE06_MHz": 7.82, "axial_b_MHz": {"HSE06": -9.57, "DD-PBE0": -9.46, "r²SCAN": -10.4, "PBEsol": -9.85}, "principal_values_in_HSE06_MHz": [-32.6, -3.95, -3.84], "axis_of_b_in_HSE06": "-0.08 1.00 0.01", "quadrupole_coupling_eQVzz/h_MHz": {"HSE06": 5.86, "DD-PBE0": 5.84, "r²SCAN": 5.72, "PBEsol": 5.78}, "η_in_HSE06": 0.38}, {"nucleus": "⁶⁹Ga", "count": 1, "place_Å": "1.27 -0.32 1.96", "from_the_nearest_atom_with_the_most_spin_Å": 2.36, "neighbours": "3 O at 1.78 to 1.81 Å and 1 S at 2.36 Å", "spin_on_each_atom": {"HSE06": -0.001, "DD-PBE0": -0.001, "r²SCAN": -0.003, "PBEsol": 0.0}, "spin_in_its_sphere_in_HSE06": {"s": -0.002, "p": -0.004, "d": 0.001}, "isotropic_a_MHz": {"HSE06": -26.1, "DD-PBE0": -26.1, "r²SCAN": -28.9, "PBEsol": -22.1}, "axial_b_MHz": {"HSE06": -0.75, "DD-PBE0": -0.74, "r²SCAN": -1.17, "PBEsol": -0.7}, "principal_values_in_HSE06_MHz": [-27.6, -25.6, -25.1], "axis_of_b_in_HSE06": "0.10 -0.06 0.99", "quadrupole_coupling_eQVzz/h_MHz": {"HSE06": 63.2, "DD-PBE0": 63.6, "r²SCAN": 59.6, "PBEsol": 57.7}, "η_in_HSE06": 0.16}, {"nucleus": "⁶⁹Ga", "count": 1, "place_Å": "1.03 -2.03 -1.84", "from_the_nearest_atom_with_the_most_spin_Å": 2.92, "neighbours": "5 O at 1.88 to 2.03 Å", "spin_on_each_atom": {"HSE06": 0.004, "DD-PBE0": 0.004, "r²SCAN": 0.003, "PBEsol": 0.005}, "spin_in_its_sphere_in_HSE06": {"s": -0.001, "p": -0.001, "d": 0.001}, "isotropic_a_MHz": {"HSE06": -19.6, "DD-PBE0": -19.9, "r²SCAN": -18.7, "PBEsol": -12.5}, "axial_b_MHz": {"HSE06": 1.08, "DD-PBE0": 1.08, "r²SCAN": 1.04, "PBEsol": 1.19}, "principal_values_in_HSE06_MHz": [-20.8, -20.6, -17.5], "axis_of_b_in_HSE06": "0.00 0.73 0.68", "quadrupole_coupling_eQVzz/h_MHz": {"HSE06": 21.8, "DD-PBE0": 21.9, "r²SCAN": 21.0, "PBEsol": 20.3}, "η_in_HSE06": 0.57}, {"nucleus": "¹⁷O", "count": 1, "place_Å": "2.12 1.23 1.67", "from_the_nearest_atom_with_the_most_spin_Å": 2.96, "neighbours": "3 Ga at 1.80 to 1.95 Å", "spin_on_each_atom": {"HSE06": 0.034, "DD-PBE0": 0.034, "r²SCAN": 0.042, "PBEsol": 0.047}, "spin_in_its_sphere_in_HSE06": {"s": 0.001, "p": 0.029}, "isotropic_a_MHz": {"HSE06": -6.95, "DD-PBE0": -7.09, "r²SCAN": -8.41, "PBEsol": -5.15}, "core's_part_of_a_in_HSE06_MHz": 4.84, "axial_b_MHz": {"HSE06": -6.04, "DD-PBE0": -5.94, "r²SCAN": -7.34, "PBEsol": -7.65}, "principal_values_in_HSE06_MHz": [-19.0, -1.01, -0.81], "axis_of_b_in_HSE06": "0.58 0.45 0.68", "quadrupole_coupling_eQVzz/h_MHz": {"HSE06": 6.55, "DD-PBE0": 6.55, "r²SCAN": 6.3, "PBEsol": 6.25}, "η_in_HSE06": 0.25}], "agreement_between_methods": {"about": "Each is against HSE06. The overlap is 1 − Σ|s − s′|/Σ(|s| + |s′|) over all atoms, and is 1 where their spins are the same. The counts and the mean are over the shells above that have a principal value of 5 MHz or more in HSE06, and the mean is of the changes' sizes, in the principal value whose axis lies nearest to that of HSE06's largest. DD-PBE0 has nearly HSE06's share of exact exchange in this host, so their agreement is little test.", "DD-PBE0": {"overlap_of_the_atoms'_spins": 0.99, "shells_with_the_same_sign_of_a": "8 of 8", "same_strongest_shell": true, "mean_change_in_the_largest_principal_value_percent": 1}, "r²SCAN": {"overlap_of_the_atoms'_spins": 0.95, "shells_with_the_same_sign_of_a": "8 of 8", "same_strongest_shell": true, "mean_change_in_the_largest_principal_value_percent": 11}, "PBEsol": {"overlap_of_the_atoms'_spins": 0.9, "shells_with_the_same_sign_of_a": "8 of 8", "same_strongest_shell": true, "mean_change_in_the_largest_principal_value_percent": 20}}, "host_crystal": {"space_group": "C2/m", "primitive_cell_Å": ["0.0000 3.0398 0.0000", "-1.3888 0.0000 5.6410", "6.1283 -1.5199 0.0022"], "supercell_matrix": [[-2, -2, -1], [-4, 1, 0], [1, -1, -2]], "nearest_image_Å": 12.6}, "run_times": ["a rough start in PBEsol or PBEsol+U, an HSE06 relaxation, and the couplings in HSE06 and then in the three other methods, in VASP (170 atoms): 8,556 s on 32 vCPUs (AMD EPYC)."]}